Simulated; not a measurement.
{"formula": "ZrPdSi", "space_group": "Pnma", "property": "orbital make-up of the electronic states", "method": {"name": "r²SCAN, with Löwdin's projections of the states", "program": "our DFT code", "known_error": "In our tests on 61 crystals, our DFT code and VASP agreed within 0.05 eV on a centre and 1 point on a share nine times in ten, but another choice of orbitals often changes a share by 10 to 60% of itself, and typically moves a centre by 0.1 eV, or by 0.3 for an early metal's d and 0.7 for a metal's p."}, "notes": ["Our DFT code projects the states on free atoms' orbitals, made orthogonal by Löwdin's method, and our own script averages over energy, so counts and shares are approximate.", "A shell's centre is the mean energy of the middle 80% of its filled states, over all its element's atoms, and its marks are the means around their 10% and 90% points. Its count includes its share of the bonds, so a formally empty shell has one too.", "Energies are from the Fermi level, and states are counted down to −12 eV, or −17 for Zr 4d and Si 3p. A shell may have gaps between its marks, so its centre is a mean and needn't be a level. Weight in a distant band can pull a mark far out, and the centre too.", "Densities of states are of both spins, and are converged to about 5%, except beside narrow peaks and in dips. Those at the Fermi level are averaged over about 0.1 eV, so beside a steep edge they take in its tail.", "The rest of the states lies in shells that aren't named, such as most elements' outer s, or in no orbital, as between the atoms. Most metals' empty p shells aren't projected on, so their neighbours' counts and shares take in part of that weight."], "structure": {"cell": {"a": 6.637, "b": 3.898, "c": 7.614}, "sites": [["Zr", "4c", 0.026, 0.25, 0.1807], ["Pd", "4c", 0.1427, 0.25, 0.5616], ["Si", "4c", 0.2613, 0.25, 0.8774]], "relaxed_in": "r²SCAN", "starting_structure": "a calculated one from the Materials Project"}, "values": {"filled_shells": {"Zr 4d": {"electrons_per_atom": 3.1, "centre_eV": -2.36, "lower_mark_eV": -6.4, "upper_mark_eV": -0.5}, "Pd 4d": {"electrons_per_atom": 9.2, "centre_eV": -4.04, "lower_mark_eV": -5.6, "upper_mark_eV": -2.1}, "Si 3p": {"electrons_per_atom": 3.1, "centre_eV": -3.31, "lower_mark_eV": -5.7, "upper_mark_eV": -0.8}}, "states_at_the_fermi_level_per_eV_per_atom": 0.073, "mean_states_per_eV_per_atom_in_ranges_from_the_fermi_level": {"−1.5 to 0 eV": 0.59, "−0.3 to 0 eV": 0.23, "0 to 0.3 eV": 0.12, "0 to 1.5 eV": 0.45}, "shares_at_the_fermi_level_percent": {"Zr 4d": 63, "Pd 4d": 17, "Si 3p": 14, "the rest": 6}, "states_at_the_fermi_level_per_eV_per_atom_of_its_element": {"Zr 4d": 0.14, "Pd 4d": 0.037, "Si 3p": 0.03}}, "ground_state": {"method": "r²SCAN", "program": "our DFT code", "energy_above_hull_meV_per_atom": 0, "magnetic_order": "none"}, "notes_on_the_results": {"notes": ["Within 1.5 eV of the Fermi level the density of states, per eV and atom and averaged over about 0.1 eV, is highest (0.98) at −0.70 eV. Within 1.5 eV of the Fermi level it is lowest (0.057) at +0.05 eV."]}, "run_times": {"this_property": ["Our DFT code, r²SCAN single point with density of states (12 atoms, 270 k-points, 1,530-point k-mesh for the density of states): 26 s on 16 vCPUs (AMD EPYC)."]}}